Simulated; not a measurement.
{"formula": "CdPtRh2O6", "space_group": "Cmmm", "property": "magnetic ground state among collinear orders", "method": {"name": "r²SCAN", "program": "dft", "known_error": "On oxides and halides that come out as metals without a U in our tests, it told rightly whether a magnet has a net moment or is an antiferromagnet in 25 of 44, and gave moments to 32 of 38 that have no magnetic order. Its competing phases and elements may have used any of our builds. Put on one zero, their energies agreed within 0.13 meV per atom in nine of ten, but about one magnetic run in fifty ended in another state."}, "notes": ["The moments are spins alone, and a site's is that within a sphere whose radius is about 0.4 of its atom's shortest bond. That holds only a third to three quarters of a 4d or 5d ion's spin.", "A label such as O1 counts that element's sites, in the structure's order.", "The values with spin–orbit coupling rest on a further run, with no atom moved and the spins started along c. All the others leave it out.", "Without a U, r²SCAN can turn an insulating oxide or halide with moments into a metal.", "The magnetic orders were compared without spin–orbit coupling, which is strong on Rh, and can change which is lowest.", "r²SCAN can give a metal moments that are too large, or that the real one lacks, and can choose the wrong order."], "caution": "Some of these results are doubtful; see the notes after them.", "values": {"magnetic_order": "ferromagnetic", "kind_of_order_is_decided_in_this_method": true, "net_moment_μB_per_formula_unit": 1.52, "magnetisation_T": 0.15, "site_moments_μB": {"Pt": 0.09, "Rh": 0.34, "O1": 0.14, "O2": 0.06}, "spin_polarisation_at_fermi_level_percent": -62, "with_spin_orbit": {"sizes_of_spin_moments_μB": {"Pt": 0.18, "Rh": 0.31}, "net_spin_moment_μB_per_formula_unit": 1.52}, "without_it_on_the_same_k_points": {"sizes_of_spin_moments_μB": {"Pt": 0.19, "Rh": 0.33}, "net_spin_moment_μB_per_formula_unit": 1.62}, "list_of_orders": [{"order": "parallel spins", "energy_meV_per_magnetic_atom": 0}, {"order": "spins opposed in none of the Rh–Rh pairs at 3.11 Å and all at 5.12 Å", "energy_meV_per_magnetic_atom": 12.2}, {"order": "spins opposed in all of the Pt–Pt pairs at 3.11 Å, all of the Rh–Rh pairs at 3.11 Å and all at 5.12 Å (0.2 μB on Rh)", "energy_meV_per_magnetic_atom": 13.4}]}, "structure": {"cell": {"a": 7.185, "b": 10.237, "c": 3.112}, "sites": [["Cd", "2a", 0, 0, 0], ["Pt", "2b", 0.5, 0, 0], ["Rh", "4f", 0.25, 0.25, 0.5], ["O", "4j", 0, 0.1673, 0.5], ["O", "8p", 0.1988, 0.3688, 0]], "relaxed_in": "r²SCAN", "starting_structure": "a calculated one, made by putting other elements into a structure from the Materials Project or the Crystallography Open Database and relaxing it with the learned potential PET-OMat"}, "ground_state": {"method": "r²SCAN", "program": "dft", "energy_above_hull_meV_per_atom": 0}, "notes_on_the_results": {"notes": ["By their coarse meshes of k-points, the list's energies can be several meV off.", "The polarisation is averaged over about 0.1 eV, and is negative since it favours the minority spin.", "This is the lowest state found from ten collinear starts. The list's distances and energies, per Rh, are from rougher runs with fewer k-points, on the structure relaxed from parallel spins. With the two compared states relaxed and with the full k-points, the best other state lies 11.5 meV per Rh higher. The list leaves out further states, from +14.5 up."]}}